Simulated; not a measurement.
{"formula": "Yb(HF)(BF4)2F", "space_group": "P2_1/m", "property": "refractive index and optical absorption", "method": {"name": "r²SCAN by independent particles, moved to HSE06's gap, without excitons, local fields, phonons or spin–orbit coupling", "program": "dft", "known_error": "We have no test on compounds of ytterbium, and in our tests on 54 other crystals with direct gaps over 1.2 eV, it missed the refractive index measured below the gap by 3% on average."}, "notes": ["Spin–orbit coupling, which is left out, splits a partly filled f shell, and may change the gap and this spectrum markedly.", "The onsets share the error of HSE06's gap. We have no test on such magnets, and in our tests on 44 magnetic insulators of 3d metals HSE06 missed the measured gap by 0.7 eV on average.", "The remaining notes are on the crystal's structure and ground state.", "r²SCAN binds trivalent Yb too weakly, by about 0.6 eV for each Yb atom beyond its usual error, and divalent YbCl₂ by 0.4, in our tests against measurement. It also puts Yb's filled 4f levels too high, which narrows the gap of a compound of divalent Yb or closes it.", "Beside the open 4f shell of trivalent Ce, Eu or Yb, the gap in r²SCAN usually opens at the 4f levels, and was 4 to 8 times too narrow in our tests on five oxides.", "With spin–orbit coupling a gap in r²SCAN is usually too narrow, so it needn't be nearer the real one than the gap without.", "r²SCAN can choose the wrong magnetic order, or give one to a crystal that really has none."], "caution": "Some of these results are doubtful; see the notes after them.", "values": {"refractive_index_at_long_wavelengths": 1.37, "electronic_permittivity": 1.89, "refractive_index_at_589_nm": 1.38, "birefringence_at_long_wavelengths": 0.009, "birefringence_at_589_nm": 0.009, "abbe_number": 160, "onset_of_direct_absorption_at_1_per_μm_eV": 5.85, "onset_above_band_gap_eV": 0.01, "onset_of_direct_absorption_at_10_per_μm_eV": 14.05, "direct_absorption_at_589_nm_per_μm": 0, "efficiency_of_an_ideal_solar_cell_0.5_μm_thick_by_direct_absorption_percent": 0.0}, "structure": {"cell": {"a": 6.902, "b": 5.579, "c": 8.572, "beta": 113.14}, "sites": [["Yb", "2e", 0.2263, 0.25, 0.1532], ["B", "2e", 0.4223, 0.25, 0.81], ["B", "2e", 0.742, 0.25, 0.5513], ["H", "2e", 0.9379, 0.25, 0.3493], ["F", "2a", 0, 0, 0], ["F", "2e", 0.2721, 0.25, 0.8829], ["F", "2e", 0.3331, 0.25, 0.6385], ["F", "2e", 0.5656, 0.25, 0.3993], ["F", "2e", 0.9238, 0.25, 0.5186], ["F", "2e", 0.9358, 0.25, 0.2364], ["F", "4f", 0.2579, 0.5461, 0.352], ["F", "4f", 0.4457, 0.5448, 0.1299]], "relaxed_in": "r²SCAN", "starting_structure": "a guess, made by putting other elements into another crystal's structure, and relaxing or resizing it with learned potentials"}, "ground_state": {"method": "r²SCAN", "program": "dft", "energy_above_hull_meV_per_atom": 0, "magnetic_order": "ferromagnetic", "kind_of_order_is_decided_in_this_method": false}, "notes_on_the_results": {"notes": ["The shift to HSE06's gap, of 4.78 eV, is probably set by d or f levels. It would then be false for the other transitions, and this spectrum far from the real one.", "Every transition is moved up by 4.78 eV, which makes the least direct gap 5.85 eV, as in HSE06. That is also its band gap, to within 0.02 eV.", "The transition across r²SCAN's least direct gap, at Γ, is forbidden or nearly so: its Kane energy 2|p|²/m is under 0.01 eV. No transition at that point up to 3.0 eV higher has a mean Kane energy of 1 eV.", "Some polarisation reaches 1 per μm at 5.85 eV, but from 6.16 to 6.62 eV none does, and only at 6.89 eV do they all. The first polarisation lies along b and the last at 5° from c, 90° apart. In between, the strongest absorption falls back to 0.00 per μm, at 6.33 eV.", "Up to 13 eV, the mean ε₂, smoothed by 0.1 eV, has a peak of 0.11 at 8.8 eV.", "The shift exceeds the gap that it corrects, so the strength of the absorption near the edge is uncertain. Where that absorption is strong, the index is uncertain too, even at long wavelengths. In a magnet one shift for all transitions is crude, and those within an ion's own shell, which colour many such crystals, are missing. r²SCAN misplaces the f levels of Yb, so the transitions from or to them are unreliable.", "A weaker band lies below the main absorption, and the onset at 1 per μm may be either's.", "The remaining notes are on the crystal's structure and ground state.", "The magnetic order is undecided, since the lowest states are too close to rank with confidence.", "The gap depends on the order: in r²SCAN and on the same k-points, another state, with opposed spins and no net moment, has a gap that is 0.12 eV wider."]}, "run_times": {"this_property": ["HSE06 single point with band energies (28 atoms, 24 k-points, bands at 4 k-points, spin-polarised): 11 min on 16 vCPUs (Intel Xeon).", "r²SCAN single point with independent-particle optics, 2 runs (28 atoms, 144 k-points, spin-polarised): 1.9 min (1 k-point for the optics, 45 empty bands) and 16 min (82 empty bands, k·p interpolation between the k-points) on 16 vCPUs (Intel Xeon).", "Together these used 7.7 vCPU-hours."]}}